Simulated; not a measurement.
{"material": "HfSi on InP(110)", "family": "semiconductors under one contact", "design": {"semiconductor": "InP", "face": "(110)", "contact": "HfSi"}, "name": "HfSi on InP(110)", "semiconductor": "InP", "semiconductor_face": "(110)", "contact": "HfSi", "contact_structure": "FeB type", "contact_space_group": "Pnma", "spin": "none, so any magnetic order is left out", "terminating_element": null, "segregated_element": null, "method": "Periodic cells of alternating semiconductor and contact, each with two interfaces and its own orientation of the contact, which takes the strain. The learned potential PET-MAD chose each cell's endings and arrangement. Our DFT code then relaxed all but the semiconductor's middle in r²SCAN (PAW, 480 eV). A barrier joins r²SCAN's Fermi level to the bulk's HSE06 band edges through the electrostatic potential in that middle, with spin–orbit coupling in the valence edge. It and the interface energy are means of the cell's two interfaces. The interface energy is against the bulk semiconductor and the strained contact, whose strain energy is the learned potential's, at the chemical potentials given, which are in the middle of any range that is left free, and against the pure element for any added atoms. That with no reservoir has each cell at the potentials that favour it least, of those that the two crystals allow. A relaxation has settled once its forces are under 0.12 eV/Å and the next step promises under 0.03 eV, or once they are under 0.35 eV/Å and two steps have gained under 0.03 eV.", "check_against_measurements": {"summary": "The calculated electron barriers were compared with 84 published values, for cleanly laid metals and a few silicides on 16 semiconductors, and their difference between two semiconductors under one contact was 0.42 eV off (root mean square), or 0.38 eV without two partly finished cases. Diamond, SiC, GaN and ZnO were then set aside, as their barriers had been 0.6 to 1.2 eV off in separate checks of changing the contact, and on the other eleven it was 0.30 eV off, against 0.58 eV for predicting none, with barriers that were 0.16 eV too low on average, and nearly 0.4 eV on ZnS, ZnTe and CdTe. The difference between two contacts on one III–V crystal was worse than predicting none, and so was that between two nitrides or other such compounds on Si or Ge. On Ge, counting a later comparison, six of the seven contacts that were calculated under 0.35 eV measure 0.49 to 0.60. The ordered alloys, InAs, GaSb, AlSb, AlP, BP, BAs, BeTe, CdSe, the polar faces of CdS, compound contacts on any of these but Si and Ge, hole barriers, interface energies and the effect of changing the face are unchecked.", "properties": {"electron barrier": {"bar": "missed, with an error in a change of 0.42 eV, against a bar of 0.40 and 1.50 for predicting no change, once two partly finished cases are counted", "least_change_taken_as_resolved": "0.45 eV"}}, "failed": {"a barrier's change between two contacts on one III–V crystal": "an error in a change of 0.22 eV, against a bar of 0.40 and 0.17 for predicting no change", "a barrier's change between two nitrides or other such compounds on Si or Ge": "an error in a change of 0.36 eV, against a bar of 0.40 and 0.26 for predicting no change"}}, "notes": ["every interface is clean and at 0 K; the search lets the outer 3 to 4 Å of each crystal mix, which for a reactive metal can take up most or all of the contact, as that may be only 11 Å thick", "the search is short and can miss the lowest arrangement, and the barriers have no image lowering or band bending", "the k-mesh is shifted to leave out the zone's centre, so states at a band's very edge aren't sampled; a negative barrier means that the Fermi level lies in the band, and its size is rough", "VASP supplied the band edges' small steps from the k-mesh to the true extrema, and the spin–orbit shift"], "caution": "Some of these results are doubtful; see the notes after them.", "electron_barrier_eV": 0.4, "hole_barrier_eV": 0.94, "hse06_band_gap_eV": 1.34, "interface_energy_J_per_m2": 0.8, "interface_energy_with_no_reservoir_J_per_m2": 1.63, "values_are": "means over the cells", "cells_without_a_result": 0, "barrier_standard_error_eV": 0.13, "barrier_standard_error_is": "from these cells' scatter", "chemical_potentials_against_the_elements_eV": {"In": -0.38, "P": -0.38, "Hf": -0.86, "Si": -0.86}, "cells": [{"contact_face": "(100)", "contact_strains_percent": [-2.2, -4.2], "area_angstrom2": 73.9, "formula": "Hf33In37P41Si24", "electron_barrier_eV": 0.27, "hole_barrier_eV": 1.06, "interface_energy_J_per_m2": 0.78, "rough_electron_barriers_at_the_semiconductors_upper_and_lower_faces_from_the_field_in_its_middle_eV": [0.37, 0.18], "depth_of_the_deepest_atom_whose_bonding_differs_from_the_bulks_angstrom": 4.2, "k_mesh": [4, 4, 1], "largest_force_eV_per_angstrom": 0.086, "relaxation_settled": true, "thickest_mixed_layer_angstrom": 1.6, "contact_atoms": 57, "contact_atoms_over_3.6_angstrom_from_the_semiconductors": 35, "structure_from_the_learned_potential": {"lattice_angstrom": [[4.174, 5.904, 0.0], [-8.349, 5.904, 0.0], [-4.523, -0.003, 39.722]], "species": ["Si", "Si", "Si", "Si", "Si", "Si", "Si", "Si", "Hf", "Hf", "Hf", "Hf", "Hf", "Hf", "Hf", "Hf", "P", "P", "P", "P", "In", "P", "In", "In", "In", "P", "In", "In", "P", "P", "P", "In", "P", "P", "In", "In", "In", "P", "In", "P", "In", "P", "In", "In", "In", "P", "P", "P", "In", "In", "In", "P", "P", "P", "In", "In", "In", "P", "P", "P", "In", "In", "In", "P", "P", "P", "In", "In", "In", "P", "P", "P", "In", "In", "In", "P", "P", "P", "In", "P", "In", "In", "P", "P", "In", "P", "In", "In", "Hf", "P", "P", "P", "P", "In", "P", "Hf", "Hf", "Hf", "Hf", "Hf", "Hf", "Hf", "Hf", "Si", "Si", "Si", "Si", "Si", "Si", "Si", "Si", "Hf", "Hf", "Hf", "Hf", "Hf", "Hf", "Hf", "Hf", "Si", "Si", "Si", "Si", "Si", "Si", "Si", "Si", "Hf", "Hf", "Hf", "Hf", "Hf", "Hf", "Hf", "Hf"], "cartesian_positions_angstrom": [[2.815, 4.854, -18.164], [0.737, 1.904, -18.157], [-1.33, 7.886, -18.127], [-3.437, 4.943, -18.105], [-1.228, 5.585, -17.564], [-3.286, 2.666, -17.534], [-7.505, 5.516, -17.523], [-5.431, 8.454, -17.492], [-1.348, 1.148, -16.652], [0.728, 4.108, -16.636], [-3.361, 7.136, -16.539], [-5.457, 4.143, -16.531], [-0.178, 7.093, -15.676], [-4.532, 10.046, -15.575], [-2.211, 4.192, -15.544], [-6.522, 6.919, -15.526], [-0.159, 2.46, -14.798], [1.81, 5.557, -14.729], [-4.248, 5.616, -14.63], [-0.304, 5.281, -13.922], [-2.1, 8.53, -13.895], [-3.092, 10.944, -13.701], [-2.546, 2.304, -13.435], [-5.823, 8.816, -13.329], [-4.189, 5.886, -11.834], [-2.121, 7.411, -11.562], [-8.164, 5.915, -11.469], [-0.104, 5.833, -11.372], [2.118, 7.119, -11.27], [-6.16, 7.48, -11.248], [-4.167, 4.437, -9.605], [-2.07, 8.846, -9.427], [-4.103, 10.368, -9.366], [-0.041, 4.344, -9.341], [-2.142, 2.906, -9.351], [2.158, 3.038, -9.214], [-4.153, 5.849, -7.382], [-2.092, 7.38, -7.337], [-0.027, 5.901, -7.287], [2.069, 7.354, -7.278], [0.019, 0.03, -7.274], [-6.221, 7.354, -7.256], [-2.087, 8.855, -5.218], [-6.262, 8.855, -5.218], [-2.087, 2.952, -5.218], [-4.174, 4.428, -5.218], [-4.174, 10.331, -5.218], [0.0, 4.428, -5.218], [-4.174, 5.904, -3.131], [-4.174, 11.807, -3.131], [0.0, 5.904, -3.131], [-2.087, 7.38, -3.131], [-6.262, 7.38, -3.131], [2.087, 7.38, -3.131], [-2.087, 8.855, -1.044], [-6.262, 8.855, -1.044], [-2.087, 2.952, -1.044], [-4.174, 4.428, -1.044], [-4.174, 10.331, -1.044], [0.0, 4.428, -1.044], [-4.174, 5.904, 1.044], [-8.349, 5.904, 1.044], [0.0, 5.904, 1.044], [-2.087, 7.38, 1.044], [-6.262, 7.38, 1.044], [2.087, 7.38, 1.044], [-2.087, 8.855, 3.131], [-6.262, 8.855, 3.131], [-2.087, 2.952, 3.131], [-4.174, 4.428, 3.131], [-4.174, 10.331, 3.131], [0.0, 4.428, 3.131], [-4.174, 5.904, 5.218], [-8.349, 5.904, 5.218], [0.0, 5.904, 5.218], [-2.087, 7.38, 5.218], [-6.262, 7.38, 5.218], [2.087, 7.38, 5.218], [-2.022, 3.054, 7.255], [-4.013, 10.269, 7.288], [2.041, 3.011, 7.291], [-1.981, 8.744, 7.346], [-0.026, 4.676, 7.469], [-4.158, 4.483, 7.551], [-6.944, 6.527, 8.722], [-1.168, 1.306, 8.983], [-1.233, 6.6, 9.045], [2.881, 4.679, 9.588], [-4.744, 4.854, 10.16], [-2.9, 10.145, 10.979], [-0.322, 8.35, 11.006], [-2.411, 5.395, 11.026], [-4.923, 7.21, 11.05], [-0.55, 2.083, 11.202], [1.433, 4.869, 11.793], [-4.846, 9.33, 12.394], [-0.536, 6.303, 12.469], [-6.824, 6.312, 12.492], [-2.759, 3.417, 12.567], [-1.616, 9.286, 13.27], [-3.718, 6.294, 13.294], [2.542, 6.328, 13.616], [0.449, 3.354, 13.612], [-3.794, 10.793, 14.453], [-5.869, 7.854, 14.463], [-1.709, 4.92, 14.49], [0.351, 7.848, 14.496], [-3.637, 8.481, 14.914], [-5.734, 5.531, 14.952], [-1.614, 2.615, 15.095], [0.498, 5.552, 15.108], [-3.761, 4.138, 16.014], [0.446, 1.163, 16.039], [-1.677, 7.089, 16.019], [2.535, 4.118, 16.043], [-4.775, 7.083, 17.0], [-0.616, 4.124, 17.066], [-2.697, 10.023, 17.0], [1.472, 7.077, 17.067], [-2.635, 5.552, 18.016], [1.559, 2.594, 18.032], [-0.548, 8.506, 18.012], [3.645, 5.548, 18.03], [-4.838, 4.906, 18.591], [-0.653, 1.938, 18.625], [-2.75, 7.857, 18.596], [1.435, 4.888, 18.627], [-2.684, 3.354, 19.581], [-6.838, 6.327, 19.594], [-0.594, 6.312, 19.579], [-4.744, 9.289, 19.599], [-3.716, 6.34, 20.599], [0.449, 3.355, 20.624], [-1.624, 9.285, 20.597], [2.544, 6.31, 20.62]]}, "structure_relaxed_in_r2scan": {"lattice_angstrom": [[4.174, 5.904, 0.0], [-8.349, 5.904, 0.0], [-4.53, 0.008, 39.704]], "species": ["Si", "Si", "Si", "Si", "Si", "Si", "Si", "Si", "Hf", "Hf", "Hf", "Hf", "Hf", "Hf", "Hf", "Hf", "P", "P", "P", "P", "In", "P", "In", "In", "In", "P", "In", "In", "P", "P", "P", "In", "P", "P", "In", "In", "In", "P", "In", "P", "In", "P", "In", "In", "In", "P", "P", "P", "In", "In", "In", "P", "P", "P", "In", "In", "In", "P", "P", "P", "In", "In", "In", "P", "P", "P", "In", "In", "In", "P", "P", "P", "In", "In", "In", "P", "P", "P", "In", "P", "In", "In", "P", "P", "In", "P", "In", "In", "Hf", "P", "P", "P", "P", "In", "P", "Hf", "Hf", "Hf", "Hf", "Hf", "Hf", "Hf", "Hf", "Si", "Si", "Si", "Si", "Si", "Si", "Si", "Si", "Hf", "Hf", "Hf", "Hf", "Hf", "Hf", "Hf", "Hf", "Si", "Si", "Si", "Si", "Si", "Si", "Si", "Si", "Hf", "Hf", "Hf", "Hf", "Hf", "Hf", "Hf", "Hf"], "cartesian_positions_angstrom": [[2.826, 4.853, -18.184], [0.743, 1.895, -18.174], [-1.318, 7.874, -18.145], [-3.436, 4.932, -18.13], [-1.224, 5.564, -17.576], [-3.271, 2.65, -17.516], [-7.485, 5.505, -17.526], [-5.421, 8.458, -17.488], [-1.335, 1.11, -16.631], [0.74, 4.093, -16.654], [-3.342, 7.113, -16.582], [-5.429, 4.125, -16.563], [-0.183, 7.049, -15.695], [-4.491, 10.046, -15.587], [-2.209, 4.207, -15.544], [-6.52, 6.92, -15.549], [-0.15, 2.455, -14.786], [1.816, 5.508, -14.74], [-4.271, 5.636, -14.653], [-0.387, 5.261, -13.908], [-2.027, 8.574, -13.893], [-3.113, 10.914, -13.626], [-2.566, 2.332, -13.43], [-5.867, 8.837, -13.341], [-4.201, 5.921, -11.857], [-2.118, 7.415, -11.579], [-8.185, 5.917, -11.437], [-0.103, 5.83, -11.389], [2.1, 7.121, -11.267], [-6.18, 7.495, -11.24], [-4.181, 4.45, -9.61], [-2.081, 8.846, -9.445], [-4.107, 10.377, -9.336], [-0.049, 4.351, -9.34], [-2.155, 2.911, -9.367], [2.153, 3.049, -9.219], [-4.157, 5.85, -7.397], [-2.094, 7.386, -7.338], [-0.031, 5.899, -7.299], [2.062, 7.364, -7.279], [0.016, 0.04, -7.272], [-6.222, 7.365, -7.252], [-2.087, 8.855, -5.218], [-6.262, 8.855, -5.218], [-2.087, 2.952, -5.218], [-4.174, 4.428, -5.218], [-4.174, 10.331, -5.218], [0.0, 4.428, -5.218], [-4.174, 5.904, -3.131], [-4.174, 11.807, -3.131], [0.0, 5.904, -3.131], [-2.087, 7.38, -3.131], [-6.262, 7.38, -3.131], [2.087, 7.38, -3.131], [-2.087, 8.855, -1.044], [-6.262, 8.855, -1.044], [-2.087, 2.952, -1.044], [-4.174, 4.428, -1.044], [-4.174, 10.331, -1.044], [0.0, 4.428, -1.044], [-4.174, 5.904, 1.044], [-8.349, 5.904, 1.044], [0.0, 5.904, 1.044], [-2.087, 7.38, 1.044], [-6.262, 7.38, 1.044], [2.087, 7.38, 1.044], [-2.087, 8.855, 3.131], [-6.262, 8.855, 3.131], [-2.087, 2.952, 3.131], [-4.174, 4.428, 3.131], [-4.174, 10.331, 3.131], [0.0, 4.428, 3.131], [-4.174, 5.904, 5.218], [-8.349, 5.904, 5.218], [0.0, 5.904, 5.218], [-2.087, 7.38, 5.218], [-6.262, 7.38, 5.218], [2.087, 7.38, 5.218], [-2.014, 3.063, 7.268], [-4.012, 10.243, 7.292], [2.048, 3.005, 7.269], [-1.959, 8.703, 7.378], [-0.002, 4.671, 7.466], [-4.171, 4.49, 7.54], [-6.932, 6.517, 8.728], [-1.139, 1.32, 9.016], [-1.163, 6.568, 9.089], [2.942, 4.701, 9.608], [-4.743, 4.896, 10.16], [-2.905, 10.155, 10.972], [-0.351, 8.403, 11.034], [-2.42, 5.4, 11.03], [-4.957, 7.246, 11.046], [-0.592, 2.14, 11.249], [1.404, 4.886, 11.767], [-4.854, 9.358, 12.394], [-0.539, 6.333, 12.482], [-6.851, 6.322, 12.489], [-2.783, 3.441, 12.59], [-1.64, 9.299, 13.297], [-3.733, 6.319, 13.296], [2.528, 6.335, 13.631], [0.442, 3.384, 13.638], [-3.796, 10.8, 14.455], [-5.874, 7.865, 14.451], [-1.708, 4.928, 14.49], [0.354, 7.857, 14.503], [-3.629, 8.474, 14.932], [-5.723, 5.531, 14.956], [-1.608, 2.619, 15.116], [0.51, 5.557, 15.136], [-3.758, 4.145, 16.02], [0.445, 1.173, 16.029], [-1.662, 7.087, 16.024], [2.537, 4.12, 16.041], [-4.775, 7.078, 16.994], [-0.617, 4.135, 17.071], [-2.688, 10.023, 16.992], [1.467, 7.082, 17.078], [-2.641, 5.56, 18.001], [1.562, 2.592, 18.017], [-0.554, 8.516, 18.0], [3.652, 5.549, 18.008], [-4.858, 4.925, 18.595], [-0.669, 1.953, 18.621], [-2.772, 7.871, 18.592], [1.422, 4.901, 18.636], [-2.7, 3.374, 19.538], [-6.862, 6.335, 19.58], [-0.613, 6.333, 19.539], [-4.757, 9.3, 19.584], [-3.72, 6.347, 20.581], [0.44, 3.36, 20.612], [-1.629, 9.285, 20.573], [2.541, 6.325, 20.607]]}}, {"contact_face": "(101)", "contact_strains_percent": [4.3, -3.2], "area_angstrom2": 98.6, "formula": "Hf45In48P49Si36", "electron_barrier_eV": 0.52, "hole_barrier_eV": 0.81, "interface_energy_J_per_m2": 0.82, "rough_electron_barriers_at_the_semiconductors_upper_and_lower_faces_from_the_field_in_its_middle_eV": [0.59, 0.46], "k_mesh": [4, 2, 1], "largest_force_eV_per_angstrom": 0.087, "relaxation_settled": true, "thickest_mixed_layer_angstrom": 0.3, "contact_atoms": 81, "contact_atoms_over_3.6_angstrom_from_the_semiconductors": 51, "structure_from_the_learned_potential": {"lattice_angstrom": [[8.349, 0.0, 0.0], [0.0, 11.807, 0.0], [-2.378, -1.729, 39.65]], "species": ["Hf", "Hf", "Hf", "Si", "Si", "Si", "Si", "Si", "Si", "Si", "Si", "Si", "Si", "Si", "Hf", "Si", "Hf", "Hf", "Hf", "Hf", "Hf", "Hf", "Hf", "Hf", "P", "P", "Hf", "P", "P", "In", "In", "P", "In", "In", "In", "P", "In", "P", "In", "P", "In", "P", "P", "In", "P", "In", "P", "In", "P", "In", "In", "In", "In", "In", "P", "P", "P", "P", "In", "In", "In", "In", "P", "P", "P", "P", "In", "In", "In", "In", "P", "P", "P", "P", "In", "In", "In", "In", "P", "P", "P", "P", "In", "In", "In", "In", "P", "P", "P", "P", "In", "In", "In", "In", "P", "P", "P", "P", "P", "In", "In", "P", "P", "In", "In", "P", "P", "P", "In", "In", "In", "In", "P", "P", "In", "In", "In", "In", "Hf", "Hf", "P", "P", "P", "P", "Hf", "Hf", "Hf", "Hf", "Hf", "Hf", "Hf", "Hf", "Hf", "Si", "Si", "Si", "Si", "Si", "Si", "Si", "Si", "Si", "Si", "Si", "Si", "Hf", "Hf", "Hf", "Hf", "Hf", "Hf", "Hf", "Hf", "Hf", "Hf", "Hf", "Hf", "Si", "Si", "Si", "Si", "Si", "Si", "Si", "Si", "Si", "Si", "Si", "Si", "Hf", "Hf", "Hf", "Hf", "Hf", "Hf", "Hf", "Hf", "Hf"], "cartesian_positions_angstrom": [[5.118, 10.049, -16.442], [5.083, 6.068, -16.448], [5.118, 2.136, -16.418], [6.96, 8.035, -16.396], [6.97, 4.111, -16.356], [7.022, 0.187, -16.32], [2.393, 10.045, -16.019], [2.341, 6.051, -16.011], [2.368, 2.128, -15.916], [3.654, 8.086, -15.251], [3.668, 4.108, -15.204], [3.704, 0.191, -15.132], [7.395, 6.049, -14.922], [7.42, 2.169, -14.895], [0.89, 8.074, -14.926], [7.368, 9.986, -14.89], [0.912, 4.09, -14.78], [0.921, 0.101, -14.685], [5.887, 7.958, -13.834], [5.878, 4.111, -13.733], [6.001, 0.252, -13.684], [3.309, 9.984, -13.39], [3.077, 6.237, -13.377], [3.298, 2.161, -13.262], [1.992, 4.153, -12.438], [0.692, 7.41, -12.428], [8.18, 9.817, -12.252], [5.638, 9.942, -12.221], [5.612, 2.165, -11.924], [7.962, 5.086, -11.809], [0.997, 0.747, -11.736], [2.604, 8.16, -11.606], [5.164, 6.252, -11.184], [3.928, 0.118, -11.069], [2.023, 2.906, -9.676], [0.086, 10.343, -9.648], [6.244, 8.656, -9.595], [4.111, 4.55, -9.434], [6.11, 2.983, -9.402], [8.272, 4.355, -9.372], [2.225, 8.967, -9.2], [4.346, 10.4, -9.113], [2.07, 1.538, -7.394], [0.013, 11.783, -7.388], [6.288, 1.485, -7.332], [8.312, 5.886, -7.316], [6.272, 7.409, -7.31], [4.189, 5.9, -7.29], [2.074, 7.346, -7.276], [4.164, 0.129, -7.148], [2.087, 2.952, -5.218], [2.087, 8.855, -5.218], [6.262, 2.952, -5.218], [6.262, 8.855, -5.218], [0.0, 10.331, -5.218], [0.0, 4.428, -5.218], [4.174, 10.331, -5.218], [4.174, 4.428, -5.218], [4.174, 5.904, -3.131], [4.174, 0.0, -3.131], [0.0, 5.904, -3.131], [0.0, 0.0, -3.131], [2.087, 1.476, -3.131], [2.087, 7.38, -3.131], [6.262, 1.476, -3.131], [6.262, 7.38, -3.131], [6.262, 8.855, -1.044], [6.262, 2.952, -1.044], [2.087, 8.855, -1.044], [2.087, 2.952, -1.044], [4.174, 4.428, -1.044], [4.174, 10.331, -1.044], [0.0, 4.428, -1.044], [0.0, 10.331, -1.044], [0.0, 0.0, 1.044], [0.0, 5.904, 1.044], [4.174, 0.0, 1.044], [4.174, 5.904, 1.044], [6.262, 7.38, 1.044], [6.262, 1.476, 1.044], [2.087, 7.38, 1.044], [2.087, 1.476, 1.044], [2.087, 2.952, 3.131], [2.087, 8.855, 3.131], [6.262, 2.952, 3.131], [6.262, 8.855, 3.131], [0.0, 10.331, 3.131], [0.0, 4.428, 3.131], [4.174, 10.331, 3.131], [4.174, 4.428, 3.131], [4.174, 5.904, 5.218], [4.174, 0.0, 5.218], [0.0, 5.904, 5.218], [0.0, 0.0, 5.218], [2.087, 1.476, 5.218], [2.087, 7.38, 5.218], [6.262, 1.476, 5.218], [6.262, 7.38, 5.218], [8.308, 4.368, 7.192], [2.122, 8.982, 7.229], [2.068, 2.962, 7.224], [4.165, 4.423, 7.308], [8.313, 10.343, 7.312], [6.224, 2.932, 7.335], [6.268, 8.797, 7.409], [4.237, 10.411, 7.466], [2.185, 7.303, 9.103], [1.93, 1.476, 9.272], [0.151, 5.741, 9.332], [4.295, 5.869, 9.415], [8.173, 11.792, 9.451], [4.15, 0.311, 9.489], [6.441, 7.289, 9.59], [6.251, 1.712, 9.602], [1.649, 3.675, 10.643], [1.747, 8.552, 11.2], [7.728, 10.225, 11.765], [4.23, 4.37, 11.928], [6.077, 6.761, 12.169], [6.012, 2.034, 12.27], [0.322, 6.333, 12.285], [0.217, 2.328, 12.332], [4.066, 0.329, 12.381], [4.13, 8.332, 12.505], [2.552, 2.271, 13.428], [2.609, 10.274, 13.497], [2.564, 6.399, 13.515], [8.202, 4.363, 13.896], [8.279, 8.339, 13.927], [8.264, 0.405, 13.986], [4.903, 4.359, 14.808], [4.886, 0.382, 14.911], [4.867, 8.314, 14.97], [6.728, 6.374, 14.964], [6.715, 2.352, 14.991], [6.751, 10.252, 15.033], [2.142, 4.325, 15.263], [2.139, 0.421, 15.376], [2.125, 8.293, 15.392], [3.434, 2.382, 16.078], [3.427, 6.31, 16.106], [3.425, 10.264, 16.143], [7.123, 4.349, 16.459], [7.164, 8.298, 16.507], [7.141, 0.403, 16.518], [0.675, 6.296, 16.557], [0.67, 2.391, 16.562], [0.69, 10.265, 16.608], [5.643, 2.382, 17.61], [5.65, 6.323, 17.604], [5.653, 10.253, 17.665], [2.997, 4.342, 17.973], [3.009, 8.285, 18.018], [3.013, 0.431, 18.017], [7.966, 4.349, 19.05], [7.981, 8.286, 19.082], [7.984, 0.416, 19.085], [1.507, 2.386, 19.15], [1.508, 6.31, 19.141], [1.524, 10.258, 19.178], [5.221, 4.352, 19.481], [5.235, 8.28, 19.512], [5.24, 0.418, 19.518], [6.531, 2.38, 20.268], [6.52, 6.317, 20.265], [6.545, 10.255, 20.298], [1.891, 4.34, 20.61], [1.901, 8.294, 20.628], [1.919, 0.418, 20.635], [3.785, 2.385, 20.709], [3.773, 6.315, 20.696], [3.798, 10.258, 20.737], [0.408, 2.358, 21.782], [0.404, 6.314, 21.756], [0.427, 10.286, 21.805], [6.092, 4.338, 22.13], [6.111, 8.296, 22.163], [6.124, 0.424, 22.17]]}, "structure_relaxed_in_r2scan": {"lattice_angstrom": [[8.349, 0.0, 0.0], [0.0, 11.807, 0.0], [-2.325, -1.725, 39.707]], "species": ["Hf", "Hf", "Hf", "Si", "Si", "Si", "Si", "Si", "Si", "Si", "Si", "Si", "Si", "Si", "Hf", "Si", "Hf", "Hf", "Hf", "Hf", "Hf", "Hf", "Hf", "Hf", "P", "P", "Hf", "P", "P", "In", "In", "P", "In", "In", "In", "P", "In", "P", "In", "P", "In", "P", "P", "In", "P", "In", "P", "In", "P", "In", "In", "In", "In", "In", "P", "P", "P", "P", "In", "In", "In", "In", "P", "P", "P", "P", "In", "In", "In", "In", "P", "P", "P", "P", "In", "In", "In", "In", "P", "P", "P", "P", "In", "In", "In", "In", "P", "P", "P", "P", "In", "In", "In", "In", "P", "P", "P", "P", "P", "In", "In", "P", "P", "In", "In", "P", "P", "P", "In", "In", "In", "In", "P", "P", "In", "In", "In", "In", "Hf", "Hf", "P", "P", "P", "P", "Hf", "Hf", "Hf", "Hf", "Hf", "Hf", "Hf", "Hf", "Hf", "Si", "Si", "Si", "Si", "Si", "Si", "Si", "Si", "Si", "Si", "Si", "Si", "Hf", "Hf", "Hf", "Hf", "Hf", "Hf", "Hf", "Hf", "Hf", "Hf", "Hf", "Hf", "Si", "Si", "Si", "Si", "Si", "Si", "Si", "Si", "Si", "Si", "Si", "Si", "Hf", "Hf", "Hf", "Hf", "Hf", "Hf", "Hf", "Hf", "Hf"], "cartesian_positions_angstrom": [[5.093, 10.04, -16.461], [5.075, 6.07, -16.462], [5.102, 2.14, -16.441], [6.923, 8.032, -16.444], [6.934, 4.111, -16.399], [6.976, 0.193, -16.365], [2.356, 10.039, -16.037], [2.323, 6.064, -16.049], [2.349, 2.125, -15.954], [3.637, 8.079, -15.271], [3.684, 4.112, -15.197], [3.68, 0.209, -15.151], [7.376, 6.058, -14.921], [7.412, 2.164, -14.884], [0.852, 8.068, -14.943], [7.35, 9.994, -14.903], [0.895, 4.091, -14.855], [0.891, 0.101, -14.735], [5.878, 7.993, -13.847], [5.877, 4.101, -13.721], [5.977, 0.254, -13.713], [3.297, 9.995, -13.421], [3.077, 6.25, -13.396], [3.273, 2.194, -13.271], [1.89, 4.196, -12.496], [0.705, 7.437, -12.422], [8.162, 9.847, -12.282], [5.647, 9.966, -12.221], [5.597, 2.178, -11.884], [7.929, 5.117, -11.732], [1.058, 0.706, -11.78], [2.616, 8.169, -11.61], [5.136, 6.251, -11.168], [3.972, 0.114, -11.109], [2.082, 2.865, -9.69], [0.046, 10.354, -9.662], [6.199, 8.602, -9.646], [4.136, 4.548, -9.441], [6.135, 2.984, -9.357], [8.317, 4.31, -9.337], [2.205, 9.022, -9.203], [4.344, 10.407, -9.127], [2.072, 1.529, -7.39], [0.016, 11.769, -7.39], [6.284, 1.468, -7.313], [8.329, 5.893, -7.312], [6.286, 7.409, -7.31], [4.206, 5.909, -7.296], [2.087, 7.358, -7.293], [4.158, 0.116, -7.15], [2.087, 2.952, -5.218], [2.087, 8.855, -5.218], [6.262, 2.952, -5.218], [6.262, 8.855, -5.218], [0.0, 10.331, -5.218], [0.0, 4.428, -5.218], [4.174, 10.331, -5.218], [4.174, 4.428, -5.218], [4.174, 5.904, -3.131], [4.174, 0.0, -3.131], [0.0, 5.904, -3.131], [0.0, 0.0, -3.131], [2.087, 1.476, -3.131], [2.087, 7.38, -3.131], [6.262, 1.476, -3.131], [6.262, 7.38, -3.131], [6.262, 8.855, -1.044], [6.262, 2.952, -1.044], [2.087, 8.855, -1.044], [2.087, 2.952, -1.044], [4.174, 4.428, -1.044], [4.174, 10.331, -1.044], [0.0, 4.428, -1.044], [0.0, 10.331, -1.044], [0.0, 0.0, 1.044], [0.0, 5.904, 1.044], [4.174, 0.0, 1.044], [4.174, 5.904, 1.044], [6.262, 7.38, 1.044], [6.262, 1.476, 1.044], [2.087, 7.38, 1.044], [2.087, 1.476, 1.044], [2.087, 2.952, 3.131], [2.087, 8.855, 3.131], [6.262, 2.952, 3.131], [6.262, 8.855, 3.131], [0.0, 10.331, 3.131], [0.0, 4.428, 3.131], [4.174, 10.331, 3.131], [4.174, 4.428, 3.131], [4.174, 5.904, 5.218], [4.174, 0.0, 5.218], [0.0, 5.904, 5.218], [0.0, 0.0, 5.218], [2.087, 1.476, 5.218], [2.087, 7.38, 5.218], [6.262, 1.476, 5.218], [6.262, 7.38, 5.218], [8.314, 4.375, 7.203], [2.108, 8.968, 7.234], [2.065, 2.945, 7.242], [4.158, 4.432, 7.324], [8.304, 10.336, 7.302], [6.226, 2.949, 7.324], [6.272, 8.776, 7.4], [4.237, 10.371, 7.421], [2.177, 7.322, 9.133], [1.934, 1.44, 9.283], [0.174, 5.719, 9.369], [4.287, 5.87, 9.456], [8.167, 11.764, 9.448], [4.167, 0.317, 9.354], [6.442, 7.304, 9.593], [6.244, 1.706, 9.589], [1.734, 3.652, 10.652], [1.753, 8.585, 11.225], [7.618, 10.174, 11.732], [4.264, 4.387, 11.978], [6.072, 6.81, 12.19], [6.006, 2.016, 12.283], [0.33, 6.344, 12.278], [0.209, 2.349, 12.328], [4.077, 0.335, 12.443], [4.131, 8.375, 12.525], [2.539, 2.269, 13.491], [2.594, 10.272, 13.551], [2.556, 6.435, 13.549], [8.169, 4.384, 13.899], [8.275, 8.346, 13.938], [8.246, 0.408, 13.982], [4.898, 4.357, 14.877], [4.88, 0.394, 14.981], [4.863, 8.335, 15.023], [6.702, 6.383, 14.972], [6.704, 2.362, 14.989], [6.729, 10.267, 15.039], [2.114, 4.35, 15.278], [2.106, 0.427, 15.398], [2.109, 8.311, 15.425], [3.431, 2.39, 16.128], [3.436, 6.32, 16.155], [3.431, 10.275, 16.194], [7.132, 4.362, 16.501], [7.167, 8.317, 16.551], [7.157, 0.416, 16.563], [0.655, 6.319, 16.582], [0.661, 2.401, 16.583], [0.672, 10.277, 16.63], [5.656, 2.39, 17.647], [5.663, 6.335, 17.637], [5.67, 10.267, 17.708], [2.994, 4.353, 18.001], [3.008, 8.293, 18.049], [3.006, 0.436, 18.049], [7.985, 4.355, 19.095], [8.002, 8.305, 19.129], [8.001, 0.418, 19.131], [1.502, 2.391, 19.166], [1.499, 6.324, 19.154], [1.522, 10.268, 19.194], [5.224, 4.356, 19.498], [5.245, 8.293, 19.526], [5.241, 0.429, 19.533], [6.554, 2.386, 20.314], [6.549, 6.324, 20.312], [6.565, 10.265, 20.353], [1.921, 4.351, 20.653], [1.932, 8.302, 20.678], [1.94, 0.421, 20.685], [3.794, 2.387, 20.724], [3.786, 6.328, 20.702], [3.806, 10.265, 20.751], [0.439, 2.368, 21.829], [0.438, 6.322, 21.792], [0.45, 10.281, 21.844], [6.11, 4.344, 22.154], [6.128, 8.295, 22.19], [6.144, 0.435, 22.2]]}}], "notes_on_the_results": {"notes": ["in cell 1 the two interfaces together are rich in the semiconductor's anions, as the search could choose among a face's endings and add atoms; a real contact with fewer to draw on could have another barrier", "in 1 of its 2 cells the two crystals have mixed, so the interface isn't abrupt: the barrier there is that of the mixed layer found, and not of the contact's own crystal and face, and the interface energy includes the heat of that reaction, as far as this thin cell and short search let it go", "the search could add or remove atoms at the chemical potentials given, as if from a reservoir, and the interface energy includes what that gained; had the two crystals been their only source, with pure elements left over, the same cells would give 1.63 J/m², or less if those elements reacted in turn"]}, "run_times": ["structure search with the learned potential PET-MAD, 3 runs (135 to 178 atoms): 854 to 1,033 s each on 16 vCPUs (AMD EPYC).", "r²SCAN relaxation in our DFT code, 2 runs (135 to 178 atoms): 168 to 500 s each on 16 vCPUs (AMD EPYC, Intel Xeon).", "r²SCAN single point in our DFT code (135 atoms): 1,129 s on 16 vCPUs (AMD EPYC).", "r²SCAN single point in our DFT code (178 atoms): 459 s on 16 vCPUs (Intel Xeon)."]}